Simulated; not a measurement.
{"formula": "Co5Ni4Rh", "space_group": "P1", "property": "electric field gradients and quadrupole couplings", "method": {"name": "r²SCAN", "program": "our DFT code", "known_error": "In our tests on 74 crystals, none a known magnet or with a U, 83 quadrupole couplings lay typically 10% from the measured ones, but small ones can be far off, and in four salts with nearly degenerate d orbitals Fe's Mössbauer splittings were mostly 1.6 to 3 times too large."}, "notes": ["The gradients are for atoms at rest. Vzz is the tensor's principal value of largest size. A coupling is the size of eQVzz/h, for the isotope's tabulated quadrupole moment Q (Stone, IAEA, INDC(NDS)-0833, 2021). A site's number counts its element's sites in the structure's order.", "The gradient at Ni1, Ni2, Ni3 and Ni4 is less sure than the known error says. In our repeats of gradients over 0.3 × 10²¹ V/m² that passed our other checks, our DFT code's and VASP's sizes differed by over a quarter at 17 of 48 sites of Ni and 12 of 44 of Ir, against 4% of all others.", "The gradients are those of the magnetic state, whose order, uneven filling of the orbitals or slight distortion can give a site a gradient or an asymmetry that the structure's symmetry forbids. Where it makes a site's atoms differ, the largest is given. An NQR line leaves out the hyperfine field of that order, which would split it.", "The remaining notes are on the crystal's structure and ground state.", "r²SCAN puts the magnetic metals Cr, Fe and Co too low in energy beside many of their compounds, so one that has been made can seem unstable, most of all where that element is among its competing phases.", "r²SCAN can give a metal moments that are too large, or that the real one lacks, and can choose the wrong order."], "caution": "Some of these results are doubtful; see the notes after them.", "values": {"sites": {"Co1": {"Vzz_1e21_V_per_m2": 1.67, "asymmetry": 0.59, "Vzz_axis": "at 51° to its shortest bond (to Co)", "isotope": "59Co", "quadrupole_coupling_size_MHz": 16.9, "highest_NQR_line_MHz": 3.5}, "Co2": {"Vzz_1e21_V_per_m2": -1.75, "asymmetry": 0.28, "Vzz_axis": "at 59° to its shortest bond (to Co)", "isotope": "59Co", "quadrupole_coupling_size_MHz": 17.8, "highest_NQR_line_MHz": 3.78}, "Co3": {"Vzz_1e21_V_per_m2": -2.98, "asymmetry": 0.37, "Vzz_axis": "at 25° to its shortest bond (to Co)", "isotope": "59Co", "quadrupole_coupling_size_MHz": 30.3, "highest_NQR_line_MHz": 6.4}, "Co4": {"Vzz_1e21_V_per_m2": 1.14, "asymmetry": 0.65, "Vzz_axis": "at 29° to its shortest bond (to Co)", "isotope": "59Co", "quadrupole_coupling_size_MHz": 11.6, "highest_NQR_line_MHz": 2.37}, "Co5": {"Vzz_1e21_V_per_m2": -1.97, "asymmetry": 0.85, "Vzz_axis": "towards a neighbouring Co", "isotope": "59Co", "quadrupole_coupling_size_MHz": 20.0, "highest_NQR_line_MHz": 3.96}, "Ni1": {"Vzz_1e21_V_per_m2": -0.72, "asymmetry": 0.45, "isotope": "61Ni", "quadrupole_coupling_size_MHz": 2.83, "highest_NQR_line_MHz": 1.46}, "Ni2": {"Vzz_1e21_V_per_m2": -0.57, "asymmetry": 0.87, "isotope": "61Ni", "quadrupole_coupling_size_MHz": 2.24, "highest_NQR_line_MHz": 1.26}, "Ni3": {"Vzz_1e21_V_per_m2": 1.05, "asymmetry": 0.38, "isotope": "61Ni", "quadrupole_coupling_size_MHz": 4.12, "highest_NQR_line_MHz": 2.11}, "Ni4": {"Vzz_1e21_V_per_m2": -1.36, "asymmetry": 0.67, "isotope": "61Ni", "quadrupole_coupling_size_MHz": 5.31, "highest_NQR_line_MHz": 2.85}, "Rh": {"Vzz_1e21_V_per_m2": -0.76, "asymmetry": 0.81}}}, "structure": {"cell": {"a": 4.318, "b": 4.998, "c": 5.608, "alpha": 77.06, "beta": 74.88, "gamma": 73.16}, "sites": [["Co", "1a", 0, 0, 0], ["Co", "1a", 0.0141, 0.4858, 0.9978], ["Co", "1a", 0.2096, 0.29, 0.6105], ["Co", "1a", 0.413, 0.0936, 0.2024], ["Co", "1a", 0.6118, 0.3932, 0.7962], ["Ni", "1a", 0.2114, 0.7957, 0.611], ["Ni", "1a", 0.6105, 0.899, 0.8012], ["Ni", "1a", 0.8081, 0.6964, 0.4095], ["Ni", "1a", 0.8179, 0.1886, 0.4048], ["Rh", "1a", 0.4101, 0.5941, 0.2033]], "relaxed_in": "r²SCAN", "starting_structure": "a calculated one from the Alexandria database"}, "ground_state": {"method": "r²SCAN", "program": "our DFT code", "energy_above_hull_meV_per_atom": 41, "magnetic_order": "ferromagnetic"}, "notes_on_the_results": {"notes": ["By Löwdin's projections, Co2's d orbitals hold 7.71 electrons, and dxy + dx²−y² − (dxz + dyz)/2 − dz² is −0.04, with z along the axis of Vzz; Co3's d orbitals hold 7.73 electrons, and dxy + dx²−y² − (dxz + dyz)/2 − dz² is −0.08, with z along the axis of Vzz; Co5's d orbitals hold 7.72 electrons, and dxy + dx²−y² − (dxz + dyz)/2 − dz² is −0.07, with z along the axis of Vzz. These counts move charge from anions to cations, so they compare only between sites with like neighbours, and to about 0.03 electron. A positive imbalance makes Vzz more positive, but uneven p orbitals, which aren't counted, often outweigh it.", "At Ni1, Ni2, Ni3, Ni4 and Rh, a coarser mesh of k-points may change the gradient by up to a quarter, or by 0.04 × 10²¹ V/m² where it is small.", "Where the asymmetry is near 1, Vzz's sign and axis say little.", "The remaining notes are on the crystal's structure and ground state.", "The ground state leaves out spin–orbit coupling, which is strong on Rh, and can change or remove the moments, and with them the order and any gap."]}, "run_times": {"this_property": ["Our DFT code, r²SCAN single point with electric field gradients (10 atoms, 3,648 k-points, spin-polarised): 12 min on 32 vCPUs (AMD EPYC).", "Our DFT code, r²SCAN single point with electric field gradients (10 atoms, 1,800 k-points, spin-polarised): 9.1 min on 16 vCPUs (AMD EPYC).", "Our DFT code, r²SCAN single point (10 atoms, 800 k-points, spin-polarised): 4.9 min on 16 vCPUs (AMD EPYC).", "Together these used 10 vCPU-hours."]}}